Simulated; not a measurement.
{"formula": "MgZr3P4", "space_group": "P2/c", "property": "optical response and colour of a metal", "method": {"name": "r²SCAN", "program": "dft", "known_error": "In our tests on 21 metals, its reflectance near 633 nm missed the measured one by 4 percentage points in the median, but by 19 to 28 in copper, TiN and AuAl₂, and in an earlier test by 38 in VN."}, "notes": ["The spectrum is that of independent particles, without local fields or spin–orbit coupling. The free electrons' damping isn't calculated, but taken as 0.1 eV. The transitions between bands are smeared by 0.1 eV, and their lifetimes, which would smooth peaks and dips, are left out.", "A reflectance is a flat surface's at normal incidence, and the colour is that of its mirror reflection in daylight. They and ε are means over polarisations. The film is free-standing and has that mean ε, and the sunlight is AM1.5G. The sphere is far smaller than the wavelength, and a value for a range is a mean over photon energy. The dip is the lowest clear local minimum from 390 to 750 nm, and its place is only rough.", "The lowest plasmon is taken as the first energy at which ε₁ rises through zero with an ε₂ under 2, or under 5 if that zero is sharp. The strongest peak of energy loss can lie far higher. Over 8 eV ε₁ often grazes zero, so the plasmon can be many eV wide, and another zero could have counted. Its energy hasn't been tested against measurement."], "structure": {"cell": {"a": 6.506, "b": 7.506, "c": 6.482, "beta": 109.42}, "sites": [["Mg", "2e", 0, 0.1168, 0.25], ["Zr", "2e", 0, 0.6211, 0.25], ["Zr", "2f", 0.5, 0.3778, 0.25], ["Zr", "2f", 0.5, 0.8735, 0.25], ["P", "4g", 0.249, 0.3715, 0.4978], ["P", "4g", 0.2497, 0.1265, 0.0021]], "relaxed_in": "r²SCAN", "starting_structure": "a calculated one from the Alexandria database"}, "values": {"unscreened_plasma_energy_of_free_electrons_eV": 3.93, "least_unscreened_plasma_energy_over_polarisations_eV": 3.6, "polarisation_of_plasmon_and_onset": "in the direction in which the crystal conducts best", "lowest_plasmon_eV": 18.43, "interband_onset_eV": null, "reflectance_percent": {"450 nm": 35, "550 nm": 40, "633 nm": 39, "650 nm": 39}, "permittivity_at_633_nm": {"ε1": 6.1, "ε2": 12}, "dip_in_reflectance": {"wavelength_nm": 440, "reflectance_percent": 34}, "interband_ε2": {"0.5 eV": 39, "0.75 eV": 34, "1 eV": 14, "1.25 eV": 9.7, "1.5 eV": 10, "2 eV": 12, "3 eV": 9.8, "5 eV": 12}, "colour_CIELAB": {"L*": 69, "a*": -1, "b*": 5, "C*": 6}, "sunlight_absorbed_by_an_opaque_piece_percent": 53, "daylight_through_a_10_nm_film_percent": 36, "width_of_hyperbolic_range_eV": 0.0, "absorption_of_a_small_sphere_in_water_um2_per_um3": {"400 to 700 nm": 14, "700 to 1350 nm": 10}, "mean_interband_ε2_from_800_to_2500_nm": 21}, "ground_state": {"method": "r²SCAN", "program": "dft", "energy_above_hull_meV_per_atom": 30, "magnetic_order": "none"}, "notes_on_the_results": {"notes": ["The free electrons' plasma energy is 3.93 eV (4.1 at 34° from a, 4.1 at 14° from c and 3.6 along b). The plasmon is given for light polarised in the direction in which the crystal conducts best. That polarisation's ε₁ first rises through zero at 1.36 eV, but with an ε₂ of 9.3 that is too damped to count as a plasmon. The lowest zero that is sharp, or has little loss, is the plasmon at 18.43 eV.", "Up to 8 eV, the mean ε₂ of the transitions between bands has local peaks of 12 at 2.1 eV and 12 at 3.5 eV. For light polarised in the direction in which the crystal conducts best, the ε₂ of the transitions between bands is already over 1 at 0.3 eV, the lowest energy that is looked at, so no onset is given. A clear window, in which it stays under 1 just above the plasmon, is looked for only where the plasmon lies under 5 eV.", "At 633 nm, depending on the polarisation, the reflectance runs from 37 to 41%, a contrast of 4 points.", "Between 0.5 and 5 eV, a small sphere of it in water absorbs with its most prominent peak at 1.29 eV, where its cross-section for each volume is 13 μm² per μm³ and ε is −2.0 + 9.3i for the polarisation that absorbs most. By 5 eV that cross-section has risen further, to 42. The sphere's plasmon needs ε₁ near −3.5 and a small ε₂.", "From 4.93 eV to 5.45 eV, ε₁ is negative for one polarisation and positive for another. But to count as hyperbolic it has to be larger in size than ε₂ in both, and no such range is 0.05 eV wide. Within that stretch it comes nearest at 5.07 eV, where ε is −0.65 + 11i at 50° from c and 0.73 + 11i at 30° from a."]}, "run_times": {"this_property": ["r²SCAN single point with independent-particle optics (16 atoms, 192 k-points, 96-point k-mesh for the optics, 185 bands, k·p interpolation between the k-points): 50 s on 16 vCPUs (AMD EPYC)."]}}